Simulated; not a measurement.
{"formula": "Cs2CaH4", "space_group": "I4/mmm", "property": "electronic permittivity and Born charges", "method": {"name": "HSE06 perturbation theory, with the ions held, on the structure from r²SCAN", "program": "dft", "known_error": "In our tests of HSE06 on 19 crystals without moments, the electronic permittivity was typically 2% from the measured one, and at worst 35% too low."}, "notes": ["The indices and the reflectance, at normal incidence, hold well below the gap and above the vibrations, and the polarisability is by Clausius and Mossotti's relation. A single permittivity is a mean over directions, and the single index and the reflectance follow from the mean electronic permittivity. The principal indices are listed lowest first, and the birefringence is their spread.", "Tensors have x along a and y in the plane of a and b, and a Born tensor is that of the atom at its site's listed position, with a row for each direction of the field. An element's sites are numbered in the structure's order.", "The structure's stability wasn't tested in HSE06.", "The remaining notes are on the crystal's structure and ground state.", "The gap in r²SCAN is typically 20 to 30% too narrow, by our tests."], "values": {"electronic_permittivity": 2.99, "refractive_index": 1.73, "principal_refractive_indices": [1.72, 1.735, 1.735], "birefringence": 0.015, "reflectance_below_the_gap": 0.071, "electronic_polarisability_Å3_per_formula_unit": 15.6, "electronic_permittivity_tensor": [[3.01, 0, 0], [0, 3.01, 0], [0, 0, 2.96]], "born_charges_e": [{"site": "Cs", "mean": 1.13, "tensor": [[1.12, 0, 0], [0, 1.12, 0], [0, 0, 1.13]]}, {"site": "Ca", "mean": 1.79, "tensor": [[1.87, 0, 0], [0, 1.87, 0], [0, 0, 1.64]]}, {"site": "H1", "mean": -0.98, "tensor": [[-0.93, 0, 0], [0, -1.15, 0], [0, 0, -0.85]]}, {"site": "H2", "mean": -1.05, "tensor": [[-1.02, 0, 0], [0, -1.02, 0], [0, 0, -1.11]]}]}, "structure": {"cell": {"a": 4.59, "c": 15.526}, "sites": [["Cs", "4e", 0, 0, 0.352], ["Ca", "2a", 0, 0, 0], ["H", "4c", 0, 0.5, 0], ["H", "4e", 0, 0, 0.1481]], "relaxed_in": "r²SCAN", "starting_structure": "a calculated one from the Materials Project"}, "ground_state": {"method": "r²SCAN", "program": "dft", "energy_above_hull_meV_per_atom": 0, "magnetic_order": "none"}, "run_times": {"this_property": ["HSE06 single point (7 atoms, 25 k-points): 9 s on 16 vCPUs (Intel Xeon).", "HSE06 DFPT permittivity and Born charges with their ground state (7 atoms, 25 k-points, 36-point k-mesh for the field's response in a reduced basis, 320-point k-mesh for the sum of the electric susceptibility, 3×3×3 k-mesh for the exact exchange in that response): 4.5 min on 32 vCPUs (Intel Xeon).", "Together these used 2.4 vCPU-hours."]}}